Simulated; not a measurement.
{"material": "amorphous Ga₃₈Bi₃₆Te₂₆ oxide", "nominal_atomic_percent": {"Bi": 13.69, "Ga": 14.45, "O": 61.98, "Te": 9.89}, "how_its_cells_were_made": "The learned potential PET-MAD-S 1.6 cooled 6 melts of about 100 atoms (starting temperature 3400 to 4200 K) at 74 to 93 K/ps, with its pressure corrected to DFT's, to 45% of their starting temperature, and then to 300 K in a few ps. VASP, in r²SCAN+rVV10 without spin, then relaxed each glass's atoms and volume at 0 K. Springs kept the hot anions from pairing. So fast a quench leaves more disorder than a real glass has, and the composition may really crystallise or unmix.", "cells": 6, "density": {"method": "The volume that VASP's r²SCAN+rVV10 gave after the learned potential's quench.", "known_error": "It was 4% from the measured density (root mean square) in 45 oxide glasses and dense films.", "g_per_cm3": 6.6}, "thermal_conductivity": {"method": "Calculated by the harmonic theory of Allen and Feldman, in r²SCAN+rVV10 without spin, by our plane-wave PAW DFT code. That relaxed each cell's atoms again at its volume, to 0.003 eV/Å, and found its force constants by perturbation theory, at 500 eV and Γ. They were interpolated to 4×4×4 wavevectors, with the long-ranged forces of the Born charges. A mode's diffusivity sums its couplings to the others by the heat flux, and we gave that sum's delta function a Gaussian's standard deviation of 0.88 to 0.92 meV, which is four spacings of the lower half of the modes. The modes have Bose–Einstein statistics, and the structure is frozen at every temperature. Anharmonicity, the long free paths of sound waves, any electrons' heat and a film's interfaces are left out.", "known_error": "It usually reads low, and it failed its check on films. For about 55 bulk oxide glasses at room temperature, it gave a median 0.8 of the measured value, and 0.65 to 1.1 for eight in ten. About a quarter of those were measured as diffusivities, which we multiplied by our own heat capacities. For 19 oxide and nitride films the median was 0.8 too, but that range was 0.5 to 1.6, and it predicted the changes between one laboratory's films no better than assuming none. In–Zn and In–Ga–Zn oxides read 0.45 to 0.75, and no oxide of Hf or Zr could be checked. Other temperatures are nearly unchecked, and the cold values can be much lower still, as Si₃N₄'s was at 100 K.", "numerical_tests": "In tests on three to fourteen oxide cells each, other k-points, a higher cutoff or HSE06 moved the value at 300 K by under 2%. Twice the atoms moved Al₂O₃'s by 2%, and SiO₂'s by −1 ± 8%. VASP's force constants, with our own sum, agreed within 3% in two cells.", "at_300_k_w_per_m_k": 0.52, "its_standard_error_over_the_cells": 0.02, "by_cell_at_300_k_w_per_m_k": {"1": 0.506, "2": 0.596, "3": 0.464, "4": 0.541, "5": 0.464, "6": 0.55}, "thermal_diffusivity_at_300_k_mm2_per_s": 0.245, "by_temperature_w_per_m_k": {"100 K": 0.297, "150 K": 0.384, "200 K": 0.446, "250 K": 0.489, "300 K": 0.52, "400 K": 0.558, "500 K": 0.579, "600 K": 0.592}}, "minimum_thermal_conductivity": {"method": "Cahill and Pohl's formula, for comparison, with the speeds of sound from Voigt's averages of VASP's r²SCAN+rVV10 elastic constants. For those a learned potential proposed how the ions follow a strain.", "known_error": "For about 75 oxides and nitrides, the value at 300 K was a median 1.0 times the measured one, and 0.7 to 1.6 for eight in ten. Such cells' Young's moduli average about a fifth under the measured ones, so the speeds are probably a tenth low.", "longitudinal_and_transverse_speeds_km_per_s": [3.31, 1.8], "at_300_k_w_per_m_k": 0.59, "at_high_temperature_w_per_m_k": 0.62}, "thermodynamics": {"method": "Our harmonic sums over the same r²SCAN+rVV10 modes of our DFT code, at constant volume.", "known_error": "They weren't checked against measurements. They leave out anharmonicity, expansion, the glass transition and the configurational entropy.", "heat_capacity_j_per_g_k": {"100 K": 0.162, "150 K": 0.221, "200 K": 0.265, "250 K": 0.298, "300 K": 0.322, "400 K": 0.352, "500 K": 0.369, "600 K": 0.38}, "vibrational_entropy_at_300_k_j_per_k_and_mole_of_atoms": 24.6, "zero_point_energy_mev_per_atom": 60.3}, "vibrations": {"method": "Our sums over the same harmonic r²SCAN+rVV10 modes and Allen–Feldman diffusivities of our DFT code, with the cells pooled. A participation ratio is 1 where all atoms share a mode's energy equally.", "known_error": "They weren't checked against measurements. In four cells of various glasses, VASP's wavenumbers agreed within about 5 cm⁻¹ (root mean square). So small a cell describes the lowest band poorly, and overstates a localised mode's participation ratio.", "columns": ["per cent of the modes", "their mean diffusivity in mm²/s", "per cent of the conductivity at 300 K", "their mean participation ratio at Γ", "per cent of the infrared intensity at Γ, by the Born charges of every cell"], "by_wavenumber_per_cm": {"0 to 50": [5.2, 0.449, 12.1, 0.22, 0.6], "50 to 100": [12.4, 0.294, 18.6, 0.25, 2.2], "100 to 150": [10.8, 0.24, 13.0, 0.36, 3.6], "150 to 200": [9.8, 0.231, 11.0, 0.38, 4.9], "200 to 250": [8.5, 0.231, 9.3, 0.35, 7.4], "250 to 300": [7.4, 0.235, 7.9, 0.34, 9.1], "300 to 350": [6.2, 0.21, 5.6, 0.3, 8.6], "350 to 400": [5.4, 0.214, 4.6, 0.24, 9.0], "400 to 450": [5.1, 0.224, 4.2, 0.2, 9.6], "450 to 500": [4.8, 0.219, 3.6, 0.19, 8.0], "500 to 550": [4.3, 0.185, 2.5, 0.16, 6.8], "550 to 600": [3.8, 0.18, 1.9, 0.16, 7.2], "600 to 650": [4.1, 0.179, 1.9, 0.16, 8.3], "650 to 700": [4.4, 0.189, 1.9, 0.15, 7.3], "700 to 750": [4.3, 0.166, 1.5, 0.14, 3.8], "750 to 800": [2.6, 0.088, 0.4, 0.08, 2.3], "800 to 850": [0.8, 0.027, 0.0, 0.03, 1.0], "850 to 900": [0.1, 0.032, 0.0, 0.01, 0.1]}}, "dielectric_response": {"method": "Perturbation theory in r²SCAN+rVV10 by our DFT code, on a shifted 2×2×2 mesh, with the ions' part from the harmonic modes at Γ. One soft mode can dominate that part in a cell, so these are medians over every cell.", "known_error": "These weren't themselves checked against measurements. In 356 oxide cells both constants were a median 2% above those of a method in VASP, whose static constant erred by about 25% against measured oxides. That one was 1.6 to 1.8 times too high for five of nine films with much La or Zr, and only 0.4 to 0.6 of the four highest measured constants, those of Nb₂O₅, SrTa₂O₆, LaLuO₃ and a bismuth borate.", "electronic_dielectric_constant": 4.42, "static_dielectric_constant": 22.5, "mean_born_charges_e": {"Bi": 4.09, "Ga": 3.06, "O": -2.26, "Te": 3.91}}, "run_times": ["r²SCAN+rVV10 relaxation, perturbation theory with a field and Allen–Feldman sums in our DFT code, 6 runs (97 to 100 atoms): 608 to 778 s each on 16 vCPUs (AMD EPYC)."]}